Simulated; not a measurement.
{"formula": "Ca2La4Bi3N2", "space_group": "I4/mmm", "property": "optical response and colour of a metal", "method": {"name": "r²SCAN+rVV10", "program": "dft", "known_error": "In our tests on 21 metals, its reflectance near 633 nm missed the measured one by 4 percentage points in the median, but by 19 to 28 in copper, TiN and AuAl₂, and in an earlier test by 38 in VN."}, "notes": ["The spectrum is that of independent particles, without local fields or spin–orbit coupling. The free electrons' damping isn't calculated, but taken as 0.1 eV. The transitions between bands are smeared by 0.1 eV, and their lifetimes, which would smooth peaks and dips, are left out.", "A reflectance is a flat surface's at normal incidence, and the colour is that of its mirror reflection in daylight. They and ε are means over polarisations. The film is free-standing and has that mean ε, and the sunlight is AM1.5G. The sphere is far smaller than the wavelength, and a value for a range is a mean over photon energy.", "r²SCAN+rVV10 misplaces the f levels of La, so the transitions from or to them are unreliable.", "The lowest plasmon is taken as the first energy at which ε₁ rises through zero with an ε₂ under 2, or under 5 if that zero is sharp. The strongest peak of energy loss can lie far higher."], "values": {"unscreened_plasma_energy_of_free_electrons_eV": 1.85, "least_unscreened_plasma_energy_over_polarisations_eV": 0.72, "polarisation_of_plasmon_and_onset": "across c", "lowest_plasmon_eV": 0.71, "interband_onset_eV": null, "width_of_clear_window_above_plasmon_eV": 0.31, "reflectance_percent": {"450 nm": 40, "550 nm": 34, "633 nm": 34, "650 nm": 33}, "permittivity_at_633_nm": {"ε1": 12, "ε2": 6.3}, "interband_ε2": {"0.5 eV": 5.7, "0.75 eV": 0.79, "1 eV": 1.2, "1.25 eV": 5.3, "1.5 eV": 5.1, "2 eV": 6.5, "3 eV": 11, "5 eV": 7.8}, "colour_CIELAB": {"L*": 65, "a*": 2, "b*": -7, "C*": 7}, "sunlight_absorbed_by_an_opaque_piece_percent": 66, "daylight_through_a_10_nm_film_percent": 44, "width_of_hyperbolic_range_eV": 0.08, "absorption_of_a_small_sphere_in_water_um2_per_um3": {"400 to 700 nm": 7.6, "700 to 1350 nm": 2.8}, "mean_interband_ε2_from_800_to_2500_nm": 3.2}, "structure": {"cell": {"a": 4.951, "c": 26.162}, "sites": [["Ca", "4e", 0, 0, 0.3044], ["La", "8g", 0, 0.5, 0.0888], ["Bi", "2a", 0, 0, 0], ["Bi", "4e", 0, 0, 0.1807], ["N", "4e", 0, 0, 0.3954]], "relaxed_in": "r²SCAN+rVV10", "starting_structure": "a calculated one from the Alexandria database"}, "ground_state": {"method": "r²SCAN+rVV10", "program": "dft", "energy_above_hull_meV_per_atom": 87, "magnetic_order": "none"}, "notes_on_the_results": {"notes": ["The free electrons' plasma energy is 1.85 eV (2.2 across c and 0.7 along c). The plasmon is given for light polarised across c, where the crystal conducts best. With the transitions between bands, the lowest plasmon lies at 0.71 eV, where that polarisation's ε₁ rises through zero and ε₂, with the free electrons' part, is 2.2. With such a loss a zero counts only if its width is under a fifth of its energy, and this one's width is 0.12 eV, which depends on the assumed damping. By axis, the lowest plasmons are: 0.71 eV across c and 5.68 eV (a zero at 0.12 eV is too damped) along c.", "Up to 8 eV, the mean ε₂ of the transitions between bands has a local peak of 18 at 3.3 eV. For light polarised across c, the ε₂ of the transitions between bands is already over 1 at 0.3 eV, the lowest energy that is looked at, so no onset is given. But it falls under 1 higher up. Counting only energies below 5 eV, it stays there longest from 0.70 eV, and that stretch ends at 1.02 eV. It stays under 1 from the plasmon up to 1.02 eV, which is a clear window of 0.31 eV.", "Between 0.5 and 5 eV, a small sphere of it in water absorbs with its most prominent peak at 0.64 eV, where its cross-section for each volume is 14 μm² per μm³ and ε is −2.9 + 3.3i for the polarisation that absorbs most. By 5 eV that cross-section has risen further, to 66. The sphere's plasmon needs ε₁ near −3.5 and a small ε₂.", "From 0.3 eV, the lowest energy that is looked at, to 0.38 eV the crystal is hyperbolic: ε₁ is negative for one polarisation and positive for another, and in both larger in size than ε₂. The loss matters least at 0.30 eV, where ε is −38 + 27i across c and 13 + 11i along c. Its upper end is set by the positive ε₁, and just beyond it ε is 11 + 11i along c."]}, "run_times": {"this_property": ["r²SCAN+rVV10 single point with independent-particle optics (11 atoms, 243 k-points, 207 bands, k·p interpolation between the k-points): 2.4 min on 4 vCPUs (AMD EPYC)."]}}